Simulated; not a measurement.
{"molecule": "Cr(CO)4", "what": "How tetracarbonylchromium ionises, takes up an electron and breaks into ions, in the gas", "formula": "C4CrO4", "ligands": {"CO": "carbonyl"}, "about": "Each species is calculated as one molecule in vacuum, in its lowest form found. Molecules are chosen to fill series, and some have never been made.", "series": ["The ions of M(CO)4, in the gas", "The ions of Cr(CO)ₙ, in the gas", "Ions by the loss of CO from M(CO)4, in the gas", "Ions by the loss of CO from Cr(CO)ₙ, in the gas"], "method": {"program": "PySCF 2.15.1, with density fitting. Our own code converges most of its orbitals, by direct minimisation, moves the atoms, and does some of its sums in a faster order.", "structures": "Relaxed in ωB97X-D3(BJ) and def2-TZVP (def2-SVP on C and H past 12 atoms), with core potentials beyond Kr, and with diffuse s and p functions for an anion. Differences of its forces gave the harmonic vibrations. Hirshfeld's charges and spins rest on spherical, spin-restricted Hartree–Fock atoms in their ground configurations, with fractional fillings.", "search": "A neutral's shapes, conformers and spins were searched with the learned potential OrbMol-v2, and then with DFT. Each ion was relaxed in its likely spins, first in def2-SVP, from the neutral's structure, from forms that the potential proposed and, with up to 8 atoms, from stretched and bent ones. It's the lowest form that any start reached, even if its bonds changed. Other isomers weren't searched for, and may lie lower.", "energies": "Differences of single points on those structures, with all electrons and scalar relativity (X2C), in x2c-TZVPPall with diffuse s, p and d functions (on H, x2c-TZVPall with a diffuse s). Each electronic state is the lowest found in ωB97X-D3(BJ), and the other methods start from it. Open shells are unrestricted, and so is a singlet where that was found to lower it. The main method is ωB97M-V, whose VV10 term is added after convergence, and B2GP-PLYP is a double hybrid. Each species has the spin that is lowest in ωB97M-V, unless all three other functionals put another lower. PBE0, and r²SCAN more so, tend to spread a hole or an extra electron too widely, which makes such ions too stable. An anion counts only if it holds its electron, in ωB97M-V and at its own structure, since the energy of one that doesn't depends on the basis.", "CCSD(T)": "On BHandHLYP's determinant of the same state, in x2c-QZVPPall with diffuse s to f functions (on H, x2c-TZVPPall with diffuse s and p). The empty orbitals are cut to the natural ones with fillings over about 10⁻⁴, and MP2 adds the rest. The valence is correlated, with the outer core of groups 1 to 12 and the filled d shell of groups 13 and 14. It isn't extrapolated to a complete basis.", "shared_terms": "Every method's value includes the same spin–orbit shift, from two-component X2C with Boettger's screening, in a split-valence basis, with 30% exact and 70% non-collinear Slater exchange, whose spin part is scaled where a transition metal's spin would otherwise change. In tests that scaling itself lowered a state by up to 0.14 eV (2% of an ionisation energy), and which states had it isn't recorded. The shift can also miss much of a degenerate level's lowering, which matters most in small radicals of heavy metals. Adiabatic values and thresholds are for 0 K, with the same unscaled zero-point energies. Vertical ones have none. An affinity is positive where the anion lies below the neutral.", "neutrals_whose_search_was_refined_in_PBE0-D3(BJ)_in_dft": ["Cr(CO)4", "Cr(CO)3", "CO"]}, "checks_against_measurements": ["On 24 measured vertical ionisation energies of transition metals' compounds (d⁰ and d¹⁰ halides and oxides, metallocenes and two carbonyls), ωB97M-V is off by a mean of 0.22 eV (2.3%), which passes the limit of 5% that was set beforehand, as do its trends. Its mean signed error is -0.7%, and its largest is 0.64 eV. Its differences between related molecules are 32% off, and 27 of the 30 that are clearly not zero have the right sign. The other methods' mean errors are PBE0-D3(BJ) 3.5% on 24, r²SCAN-D4 4.2% on 24, B2GP-PLYP-D3(BJ) 4.2% on 24, CCSD(T) 1.6% on 16.", "On 23 measured adiabatic ionisation energies of transition metals' compounds (small oxides, carbonyls, Cp compounds and three monofluorides), ωB97M-V is off by a mean of 0.22 eV (2.9%), which passes the limit of 5% that was set beforehand, as do its trends. Its mean signed error is -1.8%, and its largest is 0.68 eV. Its differences between related molecules are 16% off, and 37 of the 38 that are clearly not zero have the right sign. The other methods' mean errors are PBE0-D3(BJ) 2.4% on 23, r²SCAN-D4 2.7% on 23, B2GP-PLYP-D3(BJ) 7.1% on 23, CCSD(T) 1.7% on 14.", "On 36 measured adiabatic electron affinities of transition metals' compounds (mostly oxides and carbonyls, with only two halides), ωB97M-V is off by a mean of 0.20 eV (9.8%), which passes the limit of 12% that was set beforehand, as do its trends. Its mean signed error is -5.6%, and its largest is 0.82 eV. Its differences between related molecules are 32% off, and 71 of the 72 that are clearly not zero have the right sign. The other methods' mean errors are PBE0-D3(BJ) 9.5% on 36, r²SCAN-D4 10.7% on 36, B2GP-PLYP-D3(BJ) 18.5% on 36, CCSD(T) 4.9% on 30.", "On 14 measured vertical detachment energies (two thirds of them of metal halides' closed-shell anions), ωB97M-V is off by a mean of 0.13 eV (2.7%), but that is too few to judge. It gave no value for 1 more. Its mean signed error is -2.0%, and its largest is 0.22 eV. Its differences between related molecules are 17% off, and 5 of the 5 that are clearly not zero have the right sign. The other methods' mean errors are PBE0-D3(BJ) 11.1% on 14, r²SCAN-D4 15.0% on 14, B2GP-PLYP-D3(BJ) 5.4% on 14, CCSD(T) 1.2% on 14.", "On 16 measured thresholds of dissociative ionisation (of halomethanes, three hydrides and three carbonyls), ωB97M-V is off by a mean of 0.25 eV (2.1%), which passes the limit of 3% that was set beforehand, as do its trends. Its mean signed error is -2.1%, and its largest is 0.86 eV. Its differences between related molecules are 8% off, and 20 of the 21 that are clearly not zero have the right sign. The other methods' mean errors are PBE0-D3(BJ) 0.8% on 16, r²SCAN-D4 2.1% on 16, B2GP-PLYP-D3(BJ) 4.0% on 16, CCSD(T) 1.0% on 14.", "Vertical affinities and the other thresholds have no check of their own."], "check_of_the_search": "120 of these molecules, of up to 25 atoms, were drawn at random and calculated again from other starts, with twice the search. Of 63 main-group ones, 59 kept their ionisation energies and adiabatic affinity within 0.05 eV (about 0.5% of an ionisation energy), and in 1 a value changed by over 0.2 eV or only one search found the ion. Of 57 with a transition metal, 54 kept their ionisation energies and adiabatic affinity within 0.05 eV (about 0.5% of an ionisation energy), and in none a value changed by over 0.2 eV or only one search found the ion.", "check_in_a_second_code": "Psi4 1.11 repeated ωB97M-V's single points for 56 small molecules drawn at random, from its own first guess and with no search for the electronic state. Of 99 adiabatic ionisation energies and affinities, 88 agree within 0.02 eV (about 0.2% of an ionisation energy, or 1% of an affinity), and 9 differ by over 0.1 eV. In 8 of those Psi4's total energies are the higher, as they would be if it stopped in a higher state. The median difference is 0.3 meV. ", "doubts": ["Some of these results are doubtful; see the notes after them."], "ionisation": {"vertical_ionisation_energy": {"eV": {"ωB97M-V": 7.77, "PBE0-D3(BJ)": 8.03, "r²SCAN-D4": 8.29, "B2GP-PLYP-D3(BJ)": 8.83, "CCSD(T)": 8.13}, "agreement": "They agree on its sign, and span 1.06 eV (14% of ωB97M-V's).", "of_which_eV": {"spin–orbit": 0.0}}, "adiabatic_ionisation_energy": {"eV": {"ωB97M-V": 6.25, "PBE0-D3(BJ)": 6.89, "r²SCAN-D4": 7.69, "B2GP-PLYP-D3(BJ)": 7.9, "CCSD(T)": 7.12}, "agreement": "They agree on its sign, and span 1.65 eV (26% of ωB97M-V's).", "of_which_eV": {"zero-point": -0.14, "spin–orbit": 0.0}}, "the_ion's_relaxation_from_the_neutral's_structure_in_ωB97M-V_eV": -1.38, "the_orbital_that_is_emptied_in_ωB97M-V": {"percent_on": {"Cr 3d": 74, "O 2p": 15, "C 2p": 9}, "rms_radius_Å": 1.5, "without_that_electron_it_is_a": "doublet"}}, "attachment": {"vertical_electron_affinity": {"eV": {"ωB97M-V": 1.31, "PBE0-D3(BJ)": 1.56, "r²SCAN-D4": 1.69, "B2GP-PLYP-D3(BJ)": 0.92, "CCSD(T)": 1.53}, "agreement": "They agree on its sign, and span 0.77 eV (59% of ωB97M-V's).", "of_which_eV": {"spin–orbit": 0.0}}, "adiabatic_electron_affinity": {"eV": {"ωB97M-V": 1.51, "PBE0-D3(BJ)": 1.81, "r²SCAN-D4": 2.01, "B2GP-PLYP-D3(BJ)": 1.73, "CCSD(T)": 1.8}, "agreement": "They agree on its sign, and span 0.50 eV (33% of ωB97M-V's).", "of_which_eV": {"zero-point": 0.03, "spin–orbit": 0.0}}, "anion's_vertical_detachment_energy": {"eV": {"ωB97M-V": 1.76, "PBE0-D3(BJ)": 2.01, "r²SCAN-D4": 2.13, "B2GP-PLYP-D3(BJ)": 1.92, "CCSD(T)": 1.97}, "agreement": "They agree on its sign, and span 0.37 eV (21% of ωB97M-V's).", "of_which_eV": {"spin–orbit": 0.0}}, "the_ion's_relaxation_from_the_neutral's_structure_in_ωB97M-V_eV": -0.17, "the_extra_electron's_orbital_in_the_relaxed_anion_in_ωB97M-V": {"percent_on": {"C 2p": 36, "Cr 3d": 28, "O 2p": 14, "Cr 4s": 13, "beyond the free atoms' filled and partly filled shells": 6}, "rms_radius_Å": 2.0, "without_that_electron_it_is_a": "singlet"}}, "breaking": {"a_threshold_is": "The least energy that an electron has to bring, for two parts at rest in their lowest forms. An ion can appear later than that, since no barrier or rate of breaking is calculated, and attachment happens only at the molecule's resonances, which aren't calculated either. A negative threshold means that the step gives out energy. To break a bond into neutrals or an ion pair, an electron usually has to excite the molecule first, which can take several eV more than the energy given. Only the breaks that are listed were calculated, and another, such as one within a ligand or the loss of H2 or HX, may need less.", "breaks": [{"parts": [{"species": "Cr(CO)3", "name": "tricarbonylchromium", "spins": {"Cr(CO)3": "quintet", "Cr(CO)3⁺": "sextet", "Cr(CO)3⁻": "sextet"}, "in_ωB97M-V_eV": {"adiabatic ionisation energy": 5.7, "adiabatic electron affinity": 1.11}}, {"species": "CO", "name": "carbon monoxide", "spins": {"CO": "singlet", "CO⁺": "doublet"}, "in_ωB97M-V_eV": {"adiabatic ionisation energy": 14.21}, "notes": ["No form of CO⁻ was found that holds its electron and lies less than 1 eV above CO, in ωB97X-D3(BJ) and without zero-point energy."]}], "thresholds": [{"bond dissociation energy at 0 K": "Cr(CO)4 → Cr(CO)3 + CO", "eV": {"ωB97M-V": 1.26, "PBE0-D3(BJ)": 1.49, "r²SCAN-D4": 1.97, "B2GP-PLYP-D3(BJ)": 2.88, "CCSD(T)": 1.97}, "agreement": "They agree on its sign, and span 1.62 eV (129% of ωB97M-V's).", "of_which_eV": {"zero-point": -0.18, "spin–orbit": 0.0}}, {"dissociative ionisation": "e⁻ + Cr(CO)4 → Cr(CO)3⁺ + CO + 2 e⁻", "eV": {"ωB97M-V": 6.97, "PBE0-D3(BJ)": 7.68, "r²SCAN-D4": 8.61, "B2GP-PLYP-D3(BJ)": 8.65, "CCSD(T)": 7.88}, "agreement": "They agree on its sign, and span 1.68 eV (24% of ωB97M-V's).", "of_which_eV": {"zero-point": -0.2, "spin–orbit": 0.0}, "dissociation_energy_of_Cr(CO)4⁺_into_these_in_ωB97M-V_eV": 0.71}, {"dissociative ionisation": "e⁻ + Cr(CO)4 → Cr(CO)3 + CO⁺ + 2 e⁻", "eV": {"ωB97M-V": 15.48, "PBE0-D3(BJ)": 15.47, "r²SCAN-D4": 15.81, "B2GP-PLYP-D3(BJ)": 16.9, "CCSD(T)": 15.96}, "agreement": "They agree on its sign, and span 1.43 eV (9% of ωB97M-V's).", "of_which_eV": {"zero-point": -0.17, "spin–orbit": 0.0}, "dissociation_energy_of_Cr(CO)4⁺_into_these_in_ωB97M-V_eV": 9.22}, {"dissociative attachment": "e⁻ + Cr(CO)4 → Cr(CO)3⁻ + CO", "eV": {"ωB97M-V": 0.15, "PBE0-D3(BJ)": 0.11, "r²SCAN-D4": 0.36, "B2GP-PLYP-D3(BJ)": 1.62, "CCSD(T)": 0.63}, "agreement": "They agree on its sign, and span 1.51 eV (1007% of ωB97M-V's).", "of_which_eV": {"zero-point": -0.18, "spin–orbit": 0.0}, "dissociation_energy_of_Cr(CO)4⁻_into_these_in_ωB97M-V_eV": 1.66}, {"ion pair": "e⁻ + Cr(CO)4 → Cr(CO)3⁻ + CO⁺ + e⁻", "eV": {"ωB97M-V": 14.36, "PBE0-D3(BJ)": 14.08, "r²SCAN-D4": 14.19, "B2GP-PLYP-D3(BJ)": 15.65, "CCSD(T)": 14.63}, "agreement": "They agree on its sign, and span 1.57 eV (11% of ωB97M-V's).", "of_which_eV": {"zero-point": -0.17, "spin–orbit": 0.0}}]}], "notes": ["In ωB97M-V the lowest dissociative ionisation here is e⁻ + Cr(CO)4 → Cr(CO)3⁺ + CO + 2 e⁻, at 6.97 eV. It's the lowest in the other methods too."]}, "structures": [{"species": "Cr(CO)4", "spin": "singlet", "spins_relaxed": ["singlet", "quintet"], "electronic_energies_of_other_low_spins_over_this_one_eV": {"quintet": {"ωB97M-V": 0.32, "PBE0-D3(BJ)": 0.33, "r²SCAN-D4": 0.63, "B2GP-PLYP-D3(BJ)": 1.63}}, "in_ωB97X-D3(BJ)": {"parts": [{"part": "Cr", "count": 1, "Hirshfeld_charge_e": 0.39}, {"part": "CO", "count": 2, "distances_Å": {"Cr–C": 1.913}, "Hirshfeld_charge_e": -0.06}, {"part": "CO", "count": 2, "distances_Å": {"Cr–C": 1.832}, "Hirshfeld_charge_e": -0.13}], "angles_degrees": {"C–Cr–C": [88, 89, 90, 176]}, "zero_point_energy_eV": 0.92, "atoms_Å": "Cr 0.000 0.000 0.000; C -1.072 -1.542 -0.361; O -1.776 -2.390 -0.653; C -1.540 0.982 0.144; O -2.502 1.602 0.210; C 0.046 0.333 -1.801; O 0.056 0.553 -2.926; C 0.993 1.611 0.275; O 1.506 2.625 0.358"}}, {"species": "Cr(CO)4⁺", "spin": "sextet", "⟨S²⟩_in_ωB97M-V": 8.76, "spins_relaxed": ["doublet", "quartet", "sextet"], "electronic_energies_of_other_low_spins_over_this_one_eV": {"quartet": {"ωB97M-V": 0.14, "PBE0-D3(BJ)": -0.09, "r²SCAN-D4": -0.15, "B2GP-PLYP-D3(BJ)": 0.16}}, "starts_relaxed": {"by the learned potential": 48, "by DFT": 7}, "in_ωB97X-D3(BJ)": {"parts": [{"part": "Cr", "count": 1, "Hirshfeld_charge_e": 0.38, "Hirshfeld_spin": 4.23}, {"part": "CO", "count": 4, "distances_Å": {"Cr–C": 2.18}, "Hirshfeld_charge_e": 0.15, "Hirshfeld_spin": 0.19}], "angles_degrees": {"C–Cr–C": [109, 110]}, "zero_point_energy_eV": 0.776, "atoms_Å": "Cr 0.000 0.000 0.000; C -0.271 -2.109 0.480; O -0.413 -3.192 0.726; C -1.811 1.102 0.518; O -2.738 1.669 0.784; C 0.388 0.214 -2.138; O 0.585 0.324 -3.234; C 1.680 0.810 1.130; O 2.541 1.229 1.710"}}, {"species": "Cr(CO)4⁻", "spin": "doublet", "⟨S²⟩_in_ωB97M-V": 0.77, "spins_relaxed": ["doublet", "quartet"], "electronic_energies_of_other_low_spins_over_this_one_eV": {"quartet": {"ωB97M-V": 0.25, "PBE0-D3(BJ)": 0.26, "r²SCAN-D4": 0.37, "B2GP-PLYP-D3(BJ)": 1.35}}, "starts_relaxed": {"by the learned potential": 32, "by DFT": 6}, "in_ωB97X-D3(BJ)": {"parts": [{"part": "Cr", "count": 1, "Hirshfeld_charge_e": 0.14, "Hirshfeld_spin": 0.53}, {"part": "CO", "count": 2, "distances_Å": {"Cr–C": 1.878}, "Hirshfeld_charge_e": -0.28, "Hirshfeld_spin": 0.25}, {"part": "CO", "count": 1, "distances_Å": {"Cr–C": 1.806}, "Hirshfeld_charge_e": -0.28, "Hirshfeld_spin": 0.01}, {"part": "CO", "count": 1, "distances_Å": {"Cr–C": 1.808}, "Hirshfeld_charge_e": -0.29, "Hirshfeld_spin": -0.04}], "angles_degrees": {"C–Cr–C": [88, 91, 96, 168]}, "zero_point_energy_eV": 0.887, "atoms_Å": "Cr 0.000 0.000 0.000; C -1.541 -0.737 -0.779; O -2.406 -1.257 -1.354; C 0.918 -1.523 -0.310; O 1.512 -2.505 -0.514; C 1.368 0.633 1.120; O 2.304 0.962 1.723; C 0.690 0.660 -1.536; O 1.142 1.069 -2.529"}}], "notes_on_the_results": {"doubts": ["ωB97M-V is 0.91 eV from CCSD(T) for e⁻ + Cr(CO)4 → Cr(CO)3⁺ + CO + 2 e⁻ (and over 0.35 eV for the vertical ionisation energy, the adiabatic ionisation energy and 3 more thresholds), so the main value is unsure.", "CCSD(T) is unsure, since its triples move it by 1.67 eV for e⁻ + Cr(CO)4 → Cr(CO)3⁺ + CO + 2 e⁻ (and over 0.6 eV for the adiabatic ionisation energy and 4 more thresholds).", "The double hybrid lies 1.28 eV outside the other functionals' range for e⁻ + Cr(CO)4 → Cr(CO)3⁻ + CO⁺ + e⁻ (and over 0.6 eV for 3 more thresholds). Either side may be wrong, as where one determinant describes a species badly.", "The methods disagree on the spin of Cr(CO)4⁺: the quartet is lower in PBE0-D3(BJ) and r²SCAN-D4, by up to 0.15 eV. The relaxed Cr(CO)4⁺ is taken as the sextet in every method.", "In the reference determinant of B2GP-PLYP-D3(BJ), Cr(CO)4⁻ is a mixture of spins (⟨S²⟩ is 0.96, against 0.75 for a pure doublet), which makes B2GP-PLYP-D3(BJ) less sure.", "The methods disagree on the spin of Cr(CO)3: the singlet is lower in r²SCAN-D4 and B2GP-PLYP-D3(BJ), by up to 1.17 eV. The relaxed Cr(CO)3 is taken as the quintet in every method.", "The quartet of Cr(CO)3⁻ lies too close to its sextet to be sure of its spin.", "In the reference determinant of B2GP-PLYP-D3(BJ), Cr(CO)4⁻ at the neutral's structure is a mixture of spins (⟨S²⟩ is 1.15, against 0.75 for a pure doublet), which makes B2GP-PLYP-D3(BJ) less sure."]}, "run_times": ["ωB97X-D3(BJ) relaxations of a neutral species, with its vibrations, and its single points in four functionals and with spin–orbit coupling, and its ions at that structure, its Hartree–Fock orbitals and its dipole in small fields, in PySCF, 2 runs (7 to 9 atoms): 1,621 to 2,280 s each on 8 vCPUs (AMD EPYC).", "CCSD(T) in a quadruple-zeta basis, in PySCF, 6 runs (9 atoms): 938 to 14,578 s each on 32 vCPUs (AMD EPYC, Intel Xeon).", "search over the ions' shapes, conformers and spins, with the learned potential OrbMol-v2, 2 runs (7 to 9 atoms): 34 to 64 s each on 4 vCPUs (Intel Xeon).", "ωB97X-D3(BJ) relaxations of a cation, with its vibrations, and its single points in four functionals and with spin–orbit coupling, in PySCF, 2 runs (7 to 9 atoms): 648 to 1,890 s each on 8 vCPUs (AMD EPYC).", "ωB97X-D3(BJ) relaxations of an anion, with its vibrations, and its single points in four functionals and with spin–orbit coupling, in PySCF, 2 runs (7 to 9 atoms): 2,560 to 2,830 s each on 8 vCPUs (AMD EPYC).", "CCSD(T) in a quadruple-zeta basis, in PySCF, 6 runs (7 atoms): 1,707 to 3,462 s each on 16 vCPUs (AMD EPYC, Intel Xeon).", "ωB97X-D3(BJ) relaxations of a neutral species, with its vibrations, and its single points in four functionals and with spin–orbit coupling, and its ions at that structure, its Hartree–Fock orbitals and its dipole in small fields, in PySCF (2 atoms): 21 s on 4 vCPUs (AMD EPYC).", "CCSD(T) in a quadruple-zeta basis, in PySCF, 2 runs (2 atoms): 7 to 11 s each on 4 vCPUs (AMD EPYC).", "ωB97X-D3(BJ) relaxations of a cation, with its vibrations, and its single points in four functionals and with spin–orbit coupling, in PySCF (2 atoms): 26 s on 4 vCPUs (AMD EPYC).", "ωB97X-D3(BJ) relaxations of an anion, in PySCF (2 atoms): 14 s on 4 vCPUs (AMD EPYC)."]}